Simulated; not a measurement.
{"formula": "Sr4CoNbO8", "space_group": "Cmmm", "property": "phonon spectrum", "method": {"name": "harmonic phonons by finite displacements in r²SCAN+U", "program": "The DFT code for the forces and phonopy 4.13 for the interpolation, with our own scripts for the force constants and sums", "known_error": "In our tests of r²SCAN on insulators without moments, the highest optical frequency at Γ, without any longitudinal shift, was typically 1.3% from the measured one (91 crystals) and the entropy at 298 K 1.2% (62), with nine in ten within about 6 and 4%, but one soft polar mode was 30% too low."}, "notes": ["The force constants are from frozen waves at 6 distinct wavevectors, on a superlattice that is at least 10 Å across.", "The LO–TO splitting is from Born charges and ε∞ found by perturbation theory with r²SCAN+U.", "The sums over the modes are given whether or not the crystal survives to each temperature, and leave out anharmonicity and thermal expansion.", "An instability between the calculated wavevectors could be missed, as could a weak one to a uniform strain.", "The Debye temperature is that of a Debye spectrum with the same mean frequency, and can lie far from the usual one, which rests on the sound waves.", "The dispersion's lines are in the reciprocal axes of the conventional cell, and run from Γ up to the wave that doubles the primitive cell. A point with * is interpolated, which is least sure for the lowest branches, and can make a real mode imaginary. At ζ = 0 the longitudinal modes have their shift for that direction.", "Wavevectors q are in the reciprocal axes of the conventional cell. After ≡ comes the shortest equivalent one.", "The remaining notes are on the crystal's structure and ground state.", "In a compound of low-spin Fe, Co or Ni without moments, the gap in r²SCAN+U can be too wide as well as too narrow."], "structure": {"cell": {"a": 5.456, "b": 12.669, "c": 5.439}, "sites": [["Sr", "4i", 0, 0.3515, 0], ["Sr", "4j", 0, 0.1442, 0.5], ["Co", "2a", 0, 0, 0], ["Nb", "2c", 0.5, 0, 0.5], ["O", "4i", 0, 0.1575, 0], ["O", "4j", 0, 0.3399, 0.5], ["O", "8o", 0.2467, 0, 0.2468]], "relaxed_in": "r²SCAN+U (U = 2.3 eV on Co)", "starting_structure": "a calculated one from the Materials Project"}, "values": {"has_imaginary_modes": false, "highest_frequency_cm-1": 846, "optical_frequencies_at_gamma_cm-1": [106, 108, 112, 130, 136, 138, 145, 146, 161, 164, 167, 167, 201, 206, 219, 236, 259, 270, 271, 272, 273, 274, 351, 372, 381, 408, 411, 415, 426, 428, 442, 461, 489, 499, 578, 621, 623, 707, 846], "frequencies_at_zone_boundary_cm-1": {"q = (1, 0, 0) ≡ (0, 1, 0)": [72, 73, 90, 94, 112, 126, 129, 139, 142, 146, 149, 161, 162, 164, 167, 179, 197, 220, 240, 253, 256, 270, 273, 286, 287, 350, 375, 377, 408, 415, 425, 428, 429, 465, 483, 493, 593, 621, 621, 623, 707, 846], "q = (1/2, 1/2, 1/2)": [87, 87, 102, 115, 126, 126, 127, 140, 144, 145, 171, 179, 181, 183, 208, 212, 214, 237, 276, 277, 281, 284, 306, 310, 336, 343, 343, 371, 398, 414, 432, 433, 438, 467, 482, 503, 527, 553, 618, 620, 790, 823], "q = (1/2, 1/2, 0)": [87, 99, 101, 103, 113, 121, 123, 133, 146, 162, 166, 176, 187, 196, 198, 202, 210, 224, 237, 259, 260, 270, 290, 302, 321, 348, 369, 373, 407, 411, 414, 432, 449, 456, 478, 496, 528, 552, 670, 688, 797, 831], "q = (0, 0, 1/2)": [88, 91, 97, 103, 108, 111, 121, 127, 148, 155, 160, 185, 188, 197, 201, 201, 222, 236, 247, 249, 274, 281, 283, 292, 331, 344, 372, 379, 394, 408, 410, 419, 453, 461, 479, 491, 492, 565, 671, 688, 802, 832], "q = (1, 0, 1/2) ≡ (0, 1, 1/2)": [91, 99, 99, 114, 119, 124, 133, 137, 141, 161, 167, 184, 188, 189, 192, 200, 206, 208, 230, 250, 261, 267, 297, 309, 318, 350, 366, 374, 404, 412, 426, 431, 444, 470, 486, 494, 543, 545, 671, 688, 789, 830]}, "dispersion_cm-1": {"(ζ, 0, 0)": {"ζ = 0": [0, 0, 0, 106, 109, 112, 130, 136, 138, 145, 146, 161, 167, 167, 201, 206, 206, 219, 236, 259, 270, 271, 273, 274, 293, 351, 381, 407, 408, 411, 415, 428, 442, 458, 461, 489, 499, 578, 621, 707, 764, 846], "ζ = 1/2*": [85, 95, 102, 110, 113, 116, 122, 137, 144, 164, 166, 173, 184, 196, 200, 202, 207, 232, 236, 255, 267, 268, 291, 295, 325, 349, 368, 374, 407, 411, 411, 439, 448, 461, 464, 500, 523, 556, 670, 688, 797, 832], "ζ = 1": [72, 73, 90, 94, 112, 126, 129, 139, 142, 146, 149, 161, 162, 164, 167, 179, 197, 220, 240, 253, 256, 270, 273, 286, 287, 350, 375, 377, 408, 415, 425, 428, 429, 465, 483, 493, 593, 621, 621, 623, 707, 846]}, "(0, ζ, 0)": {"ζ = 0": [0, 0, 0, 106, 108, 112, 130, 136, 138, 145, 146, 161, 164, 167, 167, 206, 219, 224, 236, 269, 270, 271, 272, 273, 274, 351, 372, 381, 408, 415, 426, 428, 441, 461, 488, 489, 578, 621, 623, 639, 707, 846], "ζ = 1/2*": [45, 45, 86, 101, 104, 119, 119, 133, 138, 146, 150, 162, 164, 164, 186, 188, 198, 212, 259, 259, 262, 264, 270, 282, 282, 350, 374, 378, 411, 412, 427, 428, 430, 473, 480, 491, 584, 621, 623, 631, 707, 846], "ζ = 1": [72, 73, 90, 94, 112, 126, 129, 139, 142, 146, 149, 161, 162, 164, 167, 179, 197, 220, 240, 253, 256, 270, 273, 286, 287, 350, 375, 377, 408, 415, 425, 428, 429, 465, 483, 493, 593, 621, 621, 623, 707, 846]}, "(0, 0, ζ)": {"ζ = 0": [0, 0, 0, 106, 108, 112, 132, 136, 138, 145, 146, 161, 164, 167, 201, 204, 206, 219, 236, 259, 271, 272, 273, 273, 297, 351, 372, 408, 411, 414, 415, 426, 442, 457, 461, 489, 499, 578, 623, 707, 762, 846], "ζ = 1/4*": [54, 60, 95, 105, 106, 117, 123, 126, 138, 143, 172, 175, 176, 185, 191, 200, 219, 230, 231, 254, 263, 276, 281, 286, 312, 361, 362, 399, 399, 412, 417, 418, 452, 453, 470, 492, 495, 571, 642, 703, 780, 841], "ζ = 1/2": [88, 91, 97, 103, 108, 111, 121, 127, 148, 155, 160, 185, 188, 197, 201, 201, 222, 236, 247, 249, 274, 281, 283, 292, 331, 344, 372, 379, 394, 408, 410, 419, 453, 461, 479, 491, 492, 565, 671, 688, 802, 832]}}, "density_of_states": {"bin_width_cm-1": 50, "percent_of_modes": [0, 6, 16, 15, 9, 11, 4, 7, 10, 7, 2, 3, 2, 2, 1, 2, 2]}, "mean_frequency_cm-1": 317, "mean_frequency_by_element_cm-1": {"Sr": 143, "Co": 330, "Nb": 274, "O": 407}, "debye_temperature_of_the_mean_frequency_K": 608, "widest_gap_cm-1": 21, "branch_groups": [{"branches": 41, "range_cm-1": [0, 802], "kinetic_energy_percent": {"O": 56, "Sr": 29}}, {"branches": 1, "range_cm-1": [823, 846], "kinetic_energy_percent": {"O": 98}}], "zero_point_energy_meV_per_atom": 58.9, "vibrational_free_energy_meV_per_atom": {"50 K": 59, "100 K": 57, "200 K": 47, "298 K": 28, "600 K": -66, "1000 K": -248}, "vibrational_entropy_J_per_K_mol_atoms": {"50 K": 1.3, "100 K": 5.5, "200 K": 14.4, "298 K": 21.8, "600 K": 37.2, "1000 K": 49.4}, "isochoric_heat_capacity_J_per_K_mol_atoms": {"50 K": 3.3, "100 K": 9.2, "200 K": 16.6, "298 K": 20.1, "600 K": 23.4, "1000 K": 24.4}, "isochoric_specific_heat_at_298_K_J_per_g_K": 0.446, "mean_on_site_force_constant_N_per_m": {"Sr": 121, "Co": 438, "Nb": 527, "O": 188}, "rms_displacement_along_one_axis_at_298_K_Å": {"Sr": 0.076, "Co": 0.052, "Nb": 0.054, "O": 0.081}, "rms_displacement_along_one_axis_at_0_K_Å": {"Sr": 0.039, "Co": 0.033, "Nb": 0.03, "O": 0.057}, "rms_displacement_by_axis_at_298_K_Å": {"Sr": {"a": 0.081, "b": 0.067, "c": 0.08}, "Co": {"a": 0.049, "b": 0.059, "c": 0.049}, "Nb": {"a": 0.051, "b": 0.06, "c": 0.051}, "O": {"a": 0.083, "b": 0.078, "c": 0.082}}}, "ground_state": {"method": "r²SCAN+U", "program": "dft", "energy_above_hull_meV_per_atom": 0, "magnetic_order": "none"}, "notes_on_the_results": {"notes": ["The optical frequencies at Γ are without the shift of the longitudinal modes, which takes none above the highest.", "The zone's boundary is listed only where a wave doubles the cell. The softest mode there has 50% of its kinetic energy on Sr, 20% on Nb, 19% on O and 11% on Co, and moves the atoms mostly along a."]}, "run_times": {"this_property": ["r²SCAN+U single point (14 atoms, 128 k-points): 19 s on 4 vCPUs (AMD EPYC).", "r²SCAN+U single point, 64 runs: from 9 s (14 atoms, 128 k-points) to 28 s (28 atoms, 64 k-points) on 16 vCPUs (AMD EPYC), summing to 20 min.", "r²SCAN+U DFPT permittivity and Born charges with their ground state (14 atoms, 96 k-points, further k-points of its own for the field's response): 18 s on 16 vCPUs (AMD EPYC).", "phonopy, phonon spectrum and thermal properties from given force constants (14 atoms): 7 s on 4 vCPUs (AMD EPYC).", "phonopy, phonon density of states from given force constants (14 atoms): 4 s on 4 vCPUs (AMD EPYC).", "phonopy, phonon dispersion from given force constants (14 atoms): 3 s on 4 vCPUs (AMD EPYC).", "Together these used 5.5 vCPU-hours."]}}